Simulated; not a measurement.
{"series": "Core levels of the products of the adsorption of AlMeCl2 on bare silicides and aluminides", "what_changes": "the compound", "about": "These values are gathered from the members' own records, and the series may have further members that aren't given here. A pair of members is compared in the methods that have both. The methods disagree on it if two put it in opposite orders, each by more than any stated margin, and it's otherwise too close to tell if one is within that margin. Signs are counted likewise. A percentage is null where the mean size is within the margin. Agreement between methods doesn't show that they're right.", "quantities": [{"quantity": "Al 2p3/2 binding energy from the Fermi level, in eV", "methods_and_checks": ["Plane-wave PAW DFT in VASP 6.6.1, as the difference of total energies with and without a core hole, corrected on a surface for the hole's periodic images. Each functional takes the same structure, which r²SCAN+rVV10 in our DFT code relaxed, mostly from a learned potential's proposal. Each element's binding energies are tied to one measured line, so the functionals' agreement on their size shows little, and it's their changes between members that test them. The runs have a frozen core, and on our test molecules r²SCAN's 2p shifts of Al, Si, P and S were on average 6 to 7% larger than all-electron PySCF's, by up to 0.6 eV, and some metals' were off by as large a share or more. A small shift whose initial- and final-state parts nearly cancel can be off by a larger one. A member with unlike atoms of an element gives the sort that its note names. Unless the quantity names an element, that atom can be of another element from one member to the next, as the one that binds comes first. Outside metals each face has its own zero, its vacuum level, so a change of binding energy between faces includes that of their potentials, and spectra wouldn't show it as it stands. Members can differ in their site and coverage, and their own records have the known errors."], "members": [{"member": "bare C54-TiSi₂(001)", "note": "2p3/2 of Al in CH3AlCl2, bonded to C and 2 Cl, and to 2 Si and 2 Ti of the surface; its sort is unchecked against measurements", "r²SCAN": 74.18, "RPBE": 74.09, "PBEsol": 74.04}, {"member": "bare CoSi₂(111), ending in a Si–Co–Si trilayer", "note": "2p3/2 of Al in AlCl2, bonded to 2 Cl, and to Co of the surface; its sort is unchecked against measurements", "r²SCAN": 73.54, "RPBE": 73.52, "PBEsol": 73.5}, {"member": "bare NiSi(010), in the setting Pnma, whose b is the shortest axis", "note": "2p3/2 of Al in AlCl2, bonded to 2 Cl, and to 2 Si of the surface; its sort is unchecked against measurements", "r²SCAN": 73.07, "RPBE": 73.08, "PBEsol": 73.05}, {"member": "bare RuAl(110)", "note": "2p3/2 of Al in CH3AlCl, bonded to C and Cl, and to 2 Ru of the surface; its sort is unchecked against measurements", "r²SCAN": 72.85, "RPBE": 72.88, "PBEsol": 72.86}], "agreement": {"margin": 0.1, "all methods": {"on_each_member's_sign": {"agree": 4, "disagree": 0}, "on_each_pair's_order": {"agree": 6, "disagree": 0}}, "RPBE against r²SCAN": {"on_each_member's_sign": {"agree": 4, "disagree": 0}, "on_each_pair's_order": {"agree": 6, "disagree": 0}, "mean_difference": -0.0175, "mean_absolute_difference_as_percent_of_the_mean_size": 0.1, "mean_absolute_difference_in_changes_between_members_as_percent_of_their_mean_size": 8.7}, "PBEsol against r²SCAN": {"on_each_member's_sign": {"agree": 4, "disagree": 0}, "on_each_pair's_order": {"agree": 6, "disagree": 0}, "mean_difference": -0.0475, "mean_absolute_difference_as_percent_of_the_mean_size": 0.1, "mean_absolute_difference_in_changes_between_members_as_percent_of_their_mean_size": 10.5}}}, {"quantity": "shift from free AlMeCl2's Al bonded to C and 2 Cl, in eV", "methods_and_checks": ["Plane-wave PAW DFT in VASP 6.6.1, as the difference of total energies with and without a core hole, corrected on a surface for the hole's periodic images. Each functional takes the same structure, which r²SCAN+rVV10 in our DFT code relaxed, mostly from a learned potential's proposal. Each element's binding energies are tied to one measured line, so the functionals' agreement on their size shows little, and it's their changes between members that test them. The runs have a frozen core, and on our test molecules r²SCAN's 2p shifts of Al, Si, P and S were on average 6 to 7% larger than all-electron PySCF's, by up to 0.6 eV, and some metals' were off by as large a share or more. A small shift whose initial- and final-state parts nearly cancel can be off by a larger one. A member with unlike atoms of an element gives the sort that its note names. Unless the quantity names an element, that atom can be of another element from one member to the next, as the one that binds comes first. Outside metals each face has its own zero, its vacuum level, so a change of binding energy between faces includes that of their potentials, and spectra wouldn't show it as it stands. Members can differ in their site and coverage, and their own records have the known errors."], "members": [{"member": "bare C54-TiSi₂(001)", "note": "2p3/2 of Al in CH3AlCl2, bonded to C and 2 Cl, and to 2 Si and 2 Ti of the surface; counted from free AlMeCl2's Al bonded to C and 2 Cl; its sort is unchecked against measurements", "r²SCAN": -3.6, "RPBE": -3.61, "PBEsol": -3.51}, {"member": "bare CoSi₂(111), ending in a Si–Co–Si trilayer", "note": "2p3/2 of Al in AlCl2, bonded to 2 Cl, and to Co of the surface; counted from free AlMeCl2's Al bonded to C and 2 Cl; its sort is unchecked against measurements", "r²SCAN": -2.71, "RPBE": -2.78, "PBEsol": -2.68}, {"member": "bare NiSi(010), in the setting Pnma, whose b is the shortest axis", "note": "2p3/2 of Al in AlCl2, bonded to 2 Cl, and to 2 Si of the surface; counted from free AlMeCl2's Al bonded to C and 2 Cl; its sort is unchecked against measurements", "r²SCAN": -3.75, "RPBE": -3.74, "PBEsol": -3.6}, {"member": "bare RuAl(110)", "note": "2p3/2 of Al in CH3AlCl, bonded to C and Cl, and to 2 Ru of the surface; counted from free AlMeCl2's Al bonded to C and 2 Cl; its sort is unchecked against measurements", "r²SCAN": -3.94, "RPBE": -3.9, "PBEsol": -3.73}], "agreement": {"margin": 0.1, "all methods": {"on_each_member's_sign": {"agree": 4, "disagree": 0}, "on_each_pair's_order": {"agree": 5, "disagree": 0, "too_close_to_tell": 1}}, "RPBE against r²SCAN": {"on_each_member's_sign": {"agree": 4, "disagree": 0}, "on_each_pair's_order": {"agree": 6, "disagree": 0}, "mean_difference": -0.0075, "mean_absolute_difference_as_percent_of_the_mean_size": 0.9, "mean_absolute_difference_in_changes_between_members_as_percent_of_their_mean_size": 9.1}, "PBEsol against r²SCAN": {"on_each_member's_sign": {"agree": 4, "disagree": 0}, "on_each_pair's_order": {"agree": 5, "disagree": 0, "too_close_to_tell": 1}, "mean_difference": 0.12, "mean_absolute_difference_as_percent_of_the_mean_size": 3.4, "mean_absolute_difference_in_changes_between_members_as_percent_of_their_mean_size": 15.6}}}, {"quantity": "Cl 2p3/2 binding energy from the Fermi level, in eV", "methods_and_checks": ["Plane-wave PAW DFT in VASP 6.6.1, as the difference of total energies with and without a core hole, corrected on a surface for the hole's periodic images. Each functional takes the same structure, which r²SCAN+rVV10 in our DFT code relaxed, mostly from a learned potential's proposal. Each element's binding energies are tied to one measured line, so the functionals' agreement on their size shows little, and it's their changes between members that test them. The runs have a frozen core, and on our test molecules r²SCAN's 2p shifts of Al, Si, P and S were on average 6 to 7% larger than all-electron PySCF's, by up to 0.6 eV, and some metals' were off by as large a share or more. A small shift whose initial- and final-state parts nearly cancel can be off by a larger one. A member with unlike atoms of an element gives the sort that its note names. Unless the quantity names an element, that atom can be of another element from one member to the next, as the one that binds comes first. Outside metals each face has its own zero, its vacuum level, so a change of binding energy between faces includes that of their potentials, and spectra wouldn't show it as it stands. Members can differ in their site and coverage, and their own records have the known errors."], "members": [{"member": "bare C54-TiSi₂(001)", "note": "2p3/2 of Cl in CH3AlCl2, bonded to Al, and to Ti of the surface; its sort is unchecked against measurements", "r²SCAN": 199.2, "RPBE": 199.17, "PBEsol": 199.21}, {"member": "bare CoSi₂(111), ending in a Si–Co–Si trilayer", "note": "2p3/2 of Cl in AlCl2, bonded to Al; its sort is unchecked against measurements", "r²SCAN": 198.24, "RPBE": 198.31, "PBEsol": 198.35}, {"member": "bare NiSi(010), in the setting Pnma, whose b is the shortest axis", "note": "2p3/2 of Cl in AlCl2, bonded to Al, and to Ni of the surface; its sort is unchecked against measurements", "r²SCAN": 198.54, "RPBE": 198.57, "PBEsol": 198.6}, {"member": "bare RuAl(110)", "note": "2p3/2 of Cl, bonded to Al and 2 Ru of the surface; its sort is unchecked against measurements", "r²SCAN": 198.86, "RPBE": 198.91, "PBEsol": 198.97}], "agreement": {"margin": 0.1, "all methods": {"on_each_member's_sign": {"agree": 4, "disagree": 0}, "on_each_pair's_order": {"agree": 6, "disagree": 0}}, "RPBE against r²SCAN": {"on_each_member's_sign": {"agree": 4, "disagree": 0}, "on_each_pair's_order": {"agree": 6, "disagree": 0}, "mean_difference": 0.03, "mean_absolute_difference_as_percent_of_the_mean_size": 0.0, "mean_absolute_difference_in_changes_between_members_as_percent_of_their_mean_size": 10.0}, "PBEsol against r²SCAN": {"on_each_member's_sign": {"agree": 4, "disagree": 0}, "on_each_pair's_order": {"agree": 6, "disagree": 0}, "mean_difference": 0.0725, "mean_absolute_difference_as_percent_of_the_mean_size": 0.0, "mean_absolute_difference_in_changes_between_members_as_percent_of_their_mean_size": 10.9}}}, {"quantity": "shift from free AlMeCl2's Cl bonded to Al, in eV", "methods_and_checks": ["Plane-wave PAW DFT in VASP 6.6.1, as the difference of total energies with and without a core hole, corrected on a surface for the hole's periodic images. Each functional takes the same structure, which r²SCAN+rVV10 in our DFT code relaxed, mostly from a learned potential's proposal. Each element's binding energies are tied to one measured line, so the functionals' agreement on their size shows little, and it's their changes between members that test them. The runs have a frozen core, and on our test molecules r²SCAN's 2p shifts of Al, Si, P and S were on average 6 to 7% larger than all-electron PySCF's, by up to 0.6 eV, and some metals' were off by as large a share or more. A small shift whose initial- and final-state parts nearly cancel can be off by a larger one. A member with unlike atoms of an element gives the sort that its note names. Unless the quantity names an element, that atom can be of another element from one member to the next, as the one that binds comes first. Outside metals each face has its own zero, its vacuum level, so a change of binding energy between faces includes that of their potentials, and spectra wouldn't show it as it stands. Members can differ in their site and coverage, and their own records have the known errors."], "members": [{"member": "bare C54-TiSi₂(001)", "note": "2p3/2 of Cl in CH3AlCl2, bonded to Al, and to Ti of the surface; counted from free AlMeCl2's Cl bonded to Al; its sort is unchecked against measurements", "r²SCAN": -2.94, "RPBE": -2.99, "PBEsol": -2.85}, {"member": "bare CoSi₂(111), ending in a Si–Co–Si trilayer", "note": "2p3/2 of Cl in AlCl2, bonded to Al; counted from free AlMeCl2's Cl bonded to Al; its sort is unchecked against measurements", "r²SCAN": -2.37, "RPBE": -2.45, "PBEsol": -2.36}, {"member": "bare NiSi(010), in the setting Pnma, whose b is the shortest axis", "note": "2p3/2 of Cl in AlCl2, bonded to Al, and to Ni of the surface; counted from free AlMeCl2's Cl bonded to Al; its sort is unchecked against measurements", "r²SCAN": -2.64, "RPBE": -2.71, "PBEsol": -2.58}, {"member": "bare RuAl(110)", "note": "2p3/2 of Cl, bonded to Al and 2 Ru of the surface; counted from free AlMeCl2's Cl bonded to Al; its sort is unchecked against measurements", "r²SCAN": -2.3, "RPBE": -2.33, "PBEsol": -2.14}], "agreement": {"margin": 0.1, "all methods": {"on_each_member's_sign": {"agree": 4, "disagree": 0}, "on_each_pair's_order": {"agree": 5, "disagree": 0, "too_close_to_tell": 1}}, "RPBE against r²SCAN": {"on_each_member's_sign": {"agree": 4, "disagree": 0}, "on_each_pair's_order": {"agree": 5, "disagree": 0, "too_close_to_tell": 1}, "mean_difference": -0.0575, "mean_absolute_difference_as_percent_of_the_mean_size": 2.2, "mean_absolute_difference_in_changes_between_members_as_percent_of_their_mean_size": 7.8}, "PBEsol against r²SCAN": {"on_each_member's_sign": {"agree": 4, "disagree": 0}, "on_each_pair's_order": {"agree": 5, "disagree": 0, "too_close_to_tell": 1}, "mean_difference": 0.08, "mean_absolute_difference_as_percent_of_the_mean_size": 3.1, "mean_absolute_difference_in_changes_between_members_as_percent_of_their_mean_size": 21.9}}}, {"quantity": "C 1s binding energy from the Fermi level, in eV", "methods_and_checks": ["Plane-wave PAW DFT in VASP 6.6.1, as the difference of total energies with and without a core hole, corrected on a surface for the hole's periodic images. Each functional takes the same structure, which r²SCAN+rVV10 in our DFT code relaxed, mostly from a learned potential's proposal. Each element's binding energies are tied to one measured line, so the functionals' agreement on their size shows little, and it's their changes between members that test them. The runs have a frozen core, and on our test molecules r²SCAN's 2p shifts of Al, Si, P and S were on average 6 to 7% larger than all-electron PySCF's, by up to 0.6 eV, and some metals' were off by as large a share or more. A small shift whose initial- and final-state parts nearly cancel can be off by a larger one. A member with unlike atoms of an element gives the sort that its note names. Unless the quantity names an element, that atom can be of another element from one member to the next, as the one that binds comes first. Outside metals each face has its own zero, its vacuum level, so a change of binding energy between faces includes that of their potentials, and spectra wouldn't show it as it stands. Members can differ in their site and coverage, and their own records have the known errors."], "members": [{"member": "bare C54-TiSi₂(001)", "note": "1s of C in CH3AlCl2, bonded to 3 H and Al, and to Ti of the surface; its sort is unchecked against measurements", "r²SCAN": 284.04, "RPBE": 284.04, "PBEsol": 284.1}, {"member": "bare CoSi₂(111), ending in a Si–Co–Si trilayer", "note": "1s of C in CH3, bonded to 3 H, and to Si of the surface; its sort is unchecked against measurements", "r²SCAN": 282.97, "RPBE": 283.08, "PBEsol": 283.11}, {"member": "bare NiSi(010), in the setting Pnma, whose b is the shortest axis", "note": "1s of C in CH3, bonded to 3 H, and to Si of the surface; its sort is unchecked against measurements", "r²SCAN": 283.2, "RPBE": 283.27, "PBEsol": 283.28}, {"member": "bare RuAl(110)", "note": "1s of C in CH3AlCl, bonded to 3 H and Al; its sort is unchecked against measurements", "r²SCAN": 283.09, "RPBE": 283.2, "PBEsol": 283.21}], "agreement": {"margin": 0.1, "all methods": {"on_each_member's_sign": {"agree": 4, "disagree": 0}, "on_each_pair's_order": {"agree": 4, "disagree": 0, "too_close_to_tell": 2}}, "RPBE against r²SCAN": {"on_each_member's_sign": {"agree": 4, "disagree": 0}, "on_each_pair's_order": {"agree": 5, "disagree": 0, "too_close_to_tell": 1}, "mean_difference": 0.0725, "mean_absolute_difference_as_percent_of_the_mean_size": 0.0, "mean_absolute_difference_in_changes_between_members_as_percent_of_their_mean_size": 11.1}, "PBEsol against r²SCAN": {"on_each_member's_sign": {"agree": 4, "disagree": 0}, "on_each_pair's_order": {"agree": 4, "disagree": 0, "too_close_to_tell": 2}, "mean_difference": 0.1, "mean_absolute_difference_as_percent_of_the_mean_size": 0.0, "mean_absolute_difference_in_changes_between_members_as_percent_of_their_mean_size": 8.4}}}, {"quantity": "shift from free AlMeCl2's C bonded to 3 H and Al, in eV", "methods_and_checks": ["Plane-wave PAW DFT in VASP 6.6.1, as the difference of total energies with and without a core hole, corrected on a surface for the hole's periodic images. Each functional takes the same structure, which r²SCAN+rVV10 in our DFT code relaxed, mostly from a learned potential's proposal. Each element's binding energies are tied to one measured line, so the functionals' agreement on their size shows little, and it's their changes between members that test them. The runs have a frozen core, and on our test molecules r²SCAN's 2p shifts of Al, Si, P and S were on average 6 to 7% larger than all-electron PySCF's, by up to 0.6 eV, and some metals' were off by as large a share or more. A small shift whose initial- and final-state parts nearly cancel can be off by a larger one. A member with unlike atoms of an element gives the sort that its note names. Unless the quantity names an element, that atom can be of another element from one member to the next, as the one that binds comes first. Outside metals each face has its own zero, its vacuum level, so a change of binding energy between faces includes that of their potentials, and spectra wouldn't show it as it stands. Members can differ in their site and coverage, and their own records have the known errors."], "members": [{"member": "bare C54-TiSi₂(001)", "note": "1s of C in CH3AlCl2, bonded to 3 H and Al, and to Ti of the surface; counted from free AlMeCl2's C bonded to 3 H and Al; its sort is unchecked against measurements", "r²SCAN": -2.57, "RPBE": -2.64, "PBEsol": -2.52}, {"member": "bare CoSi₂(111), ending in a Si–Co–Si trilayer", "note": "1s of C in CH3, bonded to 3 H, and to Si of the surface; counted from free AlMeCl2's C bonded to 3 H and Al; its sort is unchecked against measurements", "r²SCAN": -2.11, "RPBE": -2.21, "PBEsol": -2.16}, {"member": "bare NiSi(010), in the setting Pnma, whose b is the shortest axis", "note": "1s of C in CH3, bonded to 3 H, and to Si of the surface; counted from free AlMeCl2's C bonded to 3 H and Al; its sort is unchecked against measurements", "r²SCAN": -2.45, "RPBE": -2.54, "PBEsol": -2.45}, {"member": "bare RuAl(110)", "note": "1s of C in CH3AlCl, bonded to 3 H and Al; counted from free AlMeCl2's C bonded to 3 H and Al; its sort is unchecked against measurements", "r²SCAN": -2.53, "RPBE": -2.57, "PBEsol": -2.46}], "agreement": {"margin": 0.1, "all methods": {"on_each_member's_sign": {"agree": 4, "disagree": 0}, "on_each_pair's_order": {"agree": 3, "disagree": 0, "too_close_to_tell": 3}}, "RPBE against r²SCAN": {"on_each_member's_sign": {"agree": 4, "disagree": 0}, "on_each_pair's_order": {"agree": 3, "disagree": 0, "too_close_to_tell": 3}, "mean_difference": -0.075, "mean_absolute_difference_as_percent_of_the_mean_size": 3.1, "mean_absolute_difference_in_changes_between_members_as_percent_of_their_mean_size": 13.7}, "PBEsol against r²SCAN": {"on_each_member's_sign": {"agree": 4, "disagree": 0}, "on_each_pair's_order": {"agree": 3, "disagree": 0, "too_close_to_tell": 3}, "mean_difference": 0.0175, "mean_absolute_difference_as_percent_of_the_mean_size": 1.8, "mean_absolute_difference_in_changes_between_members_as_percent_of_their_mean_size": 28.1}}}, {"quantity": "shift from the substrate's own line, of a surface atom that the species has changed, in eV", "methods_and_checks": ["Plane-wave PAW DFT in VASP 6.6.1, as the difference of total energies with and without a core hole, corrected on a surface for the hole's periodic images. Each functional takes the same structure, which r²SCAN+rVV10 in our DFT code relaxed, mostly from a learned potential's proposal. Each element's binding energies are tied to one measured line, so the functionals' agreement on their size shows little, and it's their changes between members that test them. The runs have a frozen core, and on our test molecules r²SCAN's 2p shifts of Al, Si, P and S were on average 6 to 7% larger than all-electron PySCF's, by up to 0.6 eV, and some metals' were off by as large a share or more. A small shift whose initial- and final-state parts nearly cancel can be off by a larger one. A member with unlike atoms of an element gives the sort that its note names. Unless the quantity names an element, that atom can be of another element from one member to the next, as the one that binds comes first. Outside metals each face has its own zero, its vacuum level, so a change of binding energy between faces includes that of their potentials, and spectra wouldn't show it as it stands. Members can differ in their site and coverage, and their own records have the known errors."], "members": [{"member": "bare C54-TiSi₂(001)", "note": "2p3/2 of surface Ti bonded to H and 7 Si, and to C and Al of the species; its sort is unchecked against measurements", "r²SCAN": 0.55, "RPBE": 0.51, "PBEsol": 0.5}, {"member": "bare CoSi₂(111), ending in a Si–Co–Si trilayer", "note": "2p3/2 of surface Co bonded to 7 Si, and to Al of the species; its sort is unchecked against measurements", "r²SCAN": -0.05, "RPBE": -0.07, "PBEsol": -0.06}, {"member": "bare NiSi(010), in the setting Pnma, whose b is the shortest axis", "note": "2p3/2 of surface Ni bonded to 4 Si, and to Cl of the species; its sort is unchecked against measurements", "r²SCAN": -0.98, "RPBE": -0.95, "PBEsol": -0.93}, {"member": "bare RuAl(110)", "note": "3d5/2 of surface Ru bonded to 6 Al and 4 Ru, and to Al of the species; its sort is unchecked against measurements", "r²SCAN": 0.01, "RPBE": 0.0, "PBEsol": 0.0}], "agreement": {"margin": 0.1, "all methods": {"on_each_member's_sign": {"agree": 2, "disagree": 0, "too_close_to_tell": 2}, "on_each_pair's_order": {"agree": 5, "disagree": 0, "too_close_to_tell": 1}}, "RPBE against r²SCAN": {"on_each_member's_sign": {"agree": 2, "disagree": 0, "too_close_to_tell": 2}, "on_each_pair's_order": {"agree": 5, "disagree": 0, "too_close_to_tell": 1}, "mean_difference": -0.01, "mean_absolute_difference_as_percent_of_the_mean_size": 6.3, "mean_absolute_difference_in_changes_between_members_as_percent_of_their_mean_size": 4.7}, "PBEsol against r²SCAN": {"on_each_member's_sign": {"agree": 2, "disagree": 0, "too_close_to_tell": 2}, "on_each_pair's_order": {"agree": 5, "disagree": 0, "too_close_to_tell": 1}, "mean_difference": -0.005, "mean_absolute_difference_as_percent_of_the_mean_size": 7.5, "mean_absolute_difference_in_changes_between_members_as_percent_of_their_mean_size": 6.5}}}]}